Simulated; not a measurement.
{"formula": "Ga2S3", "space_group": "Cc", "property": "Raman spectrum", "method": {"name": "harmonic modes at Γ, from force constants, Born charges and Raman tensors by perturbation theory in r²SCAN, with Placzek's formula for a powder's areas at 532 nm and 300 K, off resonance", "program": "The DFT code, with our own scripts for the modes, their symmetries and their areas", "known_error": "In our tests on 40 insulators, half of 110 measured Raman lines were met within 1.4%, and nine in ten within 7%; the line of largest area was the one that is measured strongest in 8 of 10 crystals (whose spectra we took from memory), and no efficiency was set against a measured one."}, "notes": ["Strongest means of largest area. Widths aren't calculated, and a narrow line may stand taller.", "Stability away from Γ wasn't calculated.", "The remaining notes are on the crystal's structure and ground state.", "The gap in r²SCAN is typically 20 to 30% too narrow, by our tests."], "caution": "Some of these results are doubtful; see the notes after them.", "structure": {"cell": {"a": 11.254, "b": 6.458, "c": 7.059, "beta": 121.07}, "sites": [["Ga", "4a", 0, 0.0664, 0], ["Ga", "4a", 0.1591, 0.4023, 0.4903], ["S", "4a", 0.0303, 0.4128, 0.1076], ["S", "4a", 0.2021, 0.0893, 0.6343], ["S", "4a", 0.3631, 0.413, 0.117]], "relaxed_in": "r²SCAN", "starting_structure": "a measured one from the Crystallography Open Database"}, "values": {"lines_allowed_by_symmetry": 27, "strongest_line_cm-1": 226, "strongest_line_percent_of_area": 50, "strongest_line_efficiency_1e-9_per_cm_per_sr": 1100, "total_efficiency_1e-9_per_cm_per_sr": 2200, "lines": [{"frequency_cm-1": 74, "symmetry": "A′", "area_percent_of_strongest": 7, "kinetic_energy_and_motion": "Ga 58%, S 42%"}, {"frequency_cm-1": 89, "symmetry": "A′", "area_percent_of_strongest": 11, "kinetic_energy_and_motion": "S 70%, Ga 30%"}, {"frequency_cm-1": 115, "symmetry": "A′", "area_percent_of_strongest": 6, "kinetic_energy_and_motion": "Ga 77%, S 23%"}, {"frequency_cm-1": 142, "symmetry": "A′", "area_percent_of_strongest": 8, "kinetic_energy_and_motion": "Ga 55%, S 45%"}, {"frequency_cm-1": 146, "symmetry": "A′", "area_percent_of_strongest": 8, "kinetic_energy_and_motion": "Ga 68%, S 32%"}, {"frequency_cm-1": 147, "symmetry": "A″", "area_percent_of_strongest": 8, "kinetic_energy_and_motion": "Ga 51%, S 49%"}, {"frequency_cm-1": 226, "symmetry": "A′", "area_percent_of_strongest": 100, "kinetic_energy_and_motion": "S 86%"}, {"frequency_cm-1": 304, "symmetry": "A′", "area_percent_of_strongest": 3, "kinetic_energy_and_motion": "S 72%, Ga 28%; stretches Ga–S"}, {"frequency_cm-1": 384, "symmetry": "A′", "area_percent_of_strongest": 18, "kinetic_energy_and_motion": "S 65%, Ga 35%; stretches Ga–S"}, {"frequency_cm-1": 405, "symmetry": "A′", "area_percent_of_strongest": "<1", "kinetic_energy_and_motion": "S 80%, Ga 20%; stretches Ga–S"}], "other_lines_cm-1": [82, 100, 115, 158, 173, 263, 275, 283, 320, 326, 326, 329, 346, 348, 349, 384, 405], "optical_modes_by_where_symmetry_allows_them": {"Raman and infrared": "13A′ + 14A″"}, "mean_electronic_permittivity": 5.47}, "measured": ["Measured on Ga2S3 (γ, F-43m): electronic permittivity 5.8 (298 K, infrared reflectivity)."], "ground_state": {"method": "r²SCAN", "program": "dft", "energy_above_hull_meV_per_atom": 0, "magnetic_order": "none"}, "notes_on_the_results": {"notes": ["Of the 27 lines, 10 are described in full. What is described has about 84% of the area, and takes in the 8 strongest.", "With a least direct gap of only 2.33 eV in r²SCAN, the Raman strengths are rough, and in our test a gap of 1.2 eV gave ZnO the wrong strongest line. They grow fast as a gap narrows, so any error in the gap shows in them, and a laser of 2.33 eV that is near the real gap, or above it, gives other strengths, by resonance.", "Polar modes are given at their transverse frequencies, with only the Raman area that is scattered near those. Their longitudinal and oblique waves scatter at other frequencies, up to 432 cm⁻¹, and are left out of the lines, the total and the shares."]}, "run_times": {"this_property": ["r²SCAN DFPT Γ-point phonons, permittivity and Born charges with their ground state (10 atoms, 72 k-points, 192-point k-mesh for the field's response in a reduced basis): 3.8 min on 16 vCPUs (AMD EPYC).", "r²SCAN DFPT Raman tensors and χ⁽²⁾ with their ground state (10 atoms, 4×4×4 k-mesh, 6×6×6 k-mesh for the field's response in a reduced basis): 18 min on 16 vCPUs (AMD EPYC).", "Together these used 5.8 vCPU-hours."]}}